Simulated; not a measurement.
{"formula": "KErW2O8", "space_group": "C2/c", "property": "Bader charges", "method": {"name": "r²SCAN, with Bader's analysis of the density", "program": "our DFT code", "known_error": "In our tests on ten compounds of lanthanides with 4f in the core, our DFT code's charge on the lanthanide was 0.03 to 0.08 e higher than VASP's, and no other element's differed by more."}, "notes": ["Sites are numbered by element in the order of the structure's list, and are given only where an element's atoms differ by 0.05 e or more.", "A Bader charge is not an oxidation state: in a salt it's usually smaller, and in an alloy it also counts how the atoms share the space.", "Our own script averages the atoms' charges, and gives any maximum of the density on a bond between two like atoms of a non-metal or metalloid to those atoms.", "The values leave out spin–orbit coupling.", "The remaining notes are on the crystal's structure and ground state.", "Er is calculated as trivalent, with its 4f electrons held in the core, so their moment and levels are left out. Its PAW file is pslibrary's, regenerated with an added f projector that was set by agreement with VASP.", "The gap in r²SCAN is usually too narrow, but the 4f levels that are left out, above all Pr's and Tb's, can really lie inside a wide gap, and make the real one narrower still.", "The ground state's values with spin–orbit coupling are our DFT code's without it, plus the changes that VASP finds in r²SCAN, since our DFT code can't add it with our PAW files that hold 4f electrons in the core."], "structure": {"cell": {"a": 10.614, "b": 10.287, "c": 7.516, "beta": 130.8}, "sites": [["K", "4e", 0, 0.2006, 0.25], ["Er", "4e", 0, 0.7722, 0.25], ["W", "8f", 0.1974, 0.5005, 0.7361], ["O", "8f", 0.0232, 0.391, 0.9692], ["O", "8f", 0.125, 0.0825, 0.6885], ["O", "8f", 0.1918, 0.4236, 0.4443], ["O", "8f", 0.2235, 0.1579, 0.1231]], "relaxed_in": "r²SCAN", "starting_structure": "a calculated one from the Materials Project"}, "values": {"mean_charges_e": {"K": 0.88, "Er": 2.29, "W": 3.08, "O": -1.17}, "charges_of_unlike_sites_e": {"O1": -1.25, "O2": -1.12, "O3": -1.12, "O4": -1.17}, "mean_basin_volumes_Å3": {"K": 18.1, "Er": 12.4, "W": 9.1, "O": 13.3}}, "ground_state": {"method": "r²SCAN", "program": "our DFT code", "energy_above_hull_meV_per_atom": 0, "magnetic_order_without_4f_moments": "none"}, "run_times": {"this_property": ["Our DFT code, r²SCAN single point with Bader charges (24 atoms, 5×5×5 k-mesh): 17 s on 16 vCPUs (AMD EPYC)."]}}